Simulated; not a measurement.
{"formula": "Sr4SeS3", "space_group": "C2/m", "property": "point defect", "of": {"defect": "interstitial S"}, "method": {"name": "HSE06 supercell at one k-point, with the atoms held where r²SCAN+rVV10 left them after a search in PBEsol, and corrected for its size", "program": "VASP 6.6.1, with our DFT code for the band gap and the permittivities, and pydefect 0.10.1 for the correction"}, "notes": ["Charges from +2 to −2 were calculated, in a supercell of 48 atoms whose images lie 11.4 Å apart. There, at one mean-value k-point, away from Γ, VASP relaxed 18 defect structures with PBEsol, and then, with r²SCAN+rVV10, the best at each charge that the defect held. A relaxation stops, often at its first step in the second functional, once it is predicted to gain under 4 meV more in the first or 8 meV in the second, and that gain is counted. One that runs out of steps may have up to 50 meV left. The size correction (after Kumagai and Oba) uses a static permittivity of 10.3.", "Each charge's spin was chosen at a k-point that splits degenerate levels, and in PBEsol unless another came close there, so a higher one may be the true one. Only its likeliest places were calculated, so a lower one may have been missed. Only the nearest neighbours are listed, so longer bonds may be left out.", "The remaining notes are on the crystal's structure and ground state.", "The gap in r²SCAN+rVV10 is typically 20 to 30% too narrow, by our tests."], "caution": "Some of these results are doubtful; see the notes after them.", "structure": {"cell": {"a": 14.241, "b": 4.293, "c": 7.44, "beta": 100.04}, "sites": [["Sr", "4i", 0.1255, 0, 0.3804], ["Sr", "4i", 0.3714, 0, 0.129], ["Se", "2a", 0, 0, 0], ["S", "2d", 0, 0.5, 0.5], ["S", "4i", 0.2514, 0, 0.7491]], "relaxed_in": "r²SCAN+rVV10", "starting_structure": "a calculated one from the Materials Project"}, "values": {"host_band_gap_eV": 3.27, "stable_charges": [1, 0, -2], "transition_levels": [{"charges": "+1/0", "above_valence_band_eV": 0.32, "below_conduction_band_eV": 2.95}, {"charges": "0/-2", "above_valence_band_eV": 3.11, "below_conduction_band_eV": 0.17}]}, "ground_state": {"method": "r²SCAN+rVV10", "program": "our DFT code", "energy_above_hull_meV_per_atom": 5, "magnetic_order": "none"}, "notes_on_the_results": {"notes": ["VASP then ran HSE06 on five of the defect's structures and on the perfect cell, with the atoms held. Those are the states that were stable in r²SCAN or might become so, and the hybrid hasn't tested any other charge. The valence-band top is the perfect cell's highest level, moved by r²SCAN's step from its k-point to the true top, and the gap of 3.3 eV is HSE06's by our DFT code.", "As the Fermi level rises through the gap, the defect's charge goes from +1 to 0, then −2. (+1/0) lies 0.32 eV above the valence-band top and 2.95 eV below the conduction-band bottom. (0/−2) lies 3.11 eV above the valence-band top and 0.17 eV below the conduction-band bottom. It takes more than one electron at once (negative U), and there the charge −1 lies 0.41 eV higher.", "Counting from the valence-band top, the study from r²SCAN+rVV10's energies, in the same gap, has (+1/0) at 0.45 eV; (0/−2) at 3.04 eV.", "At a charge of −2, it has 4 Sr at 2.66 Å and 4 S at 3.05 to 3.09 Å. At a charge of 0, it has 1 S at 2.07 Å, and one S atom has moved 1.0 Å away from it. At a charge of +1, with one unpaired electron and 65% of the atoms' spin on two S, it has 1 S at 2.03 Å, and one S atom has moved 0.9 Å away from it.", "That near the conduction-band bottom, and at so high a charge, (0/−2) may not lie in the gap at all, given the error of the correction for the cell's size.", "HSE06 often makes so wide a gap too narrow, by a few tenths of an eV or, in the widest, by over 2 eV, so levels may lie further from one edge or both than is given, and one just inside the true gap may be missed."], "on_the_method": {"known_error": "This sort of defect wasn't checked systematically, but donors' levels deeper than 0.1 eV were 0.3 eV from measured ones on average, and anion vacancies' 0.5 eV."}}, "run_times": {"this_property": ["Our DFT code, r²SCAN single point, 2 runs (8 atoms): 8 s (48 k-points) and 12 s (200 k-points) on 4 vCPUs (AMD EPYC).", "Our DFT code, r²SCAN single point with band energies, 3 runs (8 atoms, 48 k-points): from 8 s (bands at 15 k-points) to 19 s (bands at 97 k-points) on 4 vCPUs (AMD EPYC), summing to 37 s.", "Our DFT code, HSE06 single point (8 atoms, 48 k-points): 23 s on 16 vCPUs (AMD EPYC).", "Our DFT code, r²SCAN single point with band energies (8 atoms, 80 k-points, bands at 4 k-points): 8 s on 4 vCPUs (AMD EPYC 9R45).", "Our DFT code, r²SCAN DFPT Γ-point phonons, permittivity and Born charges with their ground state (8 atoms, 48 k-points, further k-points of its own for the field's response): 2.2 min on 4 vCPUs (Intel Xeon Platinum 8488C).", "pydefect, finite-size charge corrections, 22 runs: 2 to 3 s each on 4 vCPUs, summing to 48 s.", "Its runs, timed or not, include those on the perfect crystal, and the semilocal search for the defect's structures."]}}